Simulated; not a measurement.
{"material": "amorphous Sr₀.₉Si₀.₁O₁.₁ on 4H-SiC", "family": "amorphous insulators on GaN and silicon carbide", "design": {"channel": "4H-SiC", "host": "Sr", "guest": "Si", "share": 0.1, "nitrogen": 0}, "what": "one cell of amorphous Sr₀.₉Si₀.₁O₁.₁", "formula": "Sr44O54Si5", "method": "Quenched from the melt with the learned potential PET-MAD, which also gave the vibrations, and relaxed with its cell in r²SCAN (our DFT code). The gap with vibrations is from one snapshot, so its difference from the gap at rest is noisy. A gap is at Γ. It passes over one filled level for every 20 anions, and up to as many empty ones that are spread over fewer than ten atoms. Our DFT code is version 0.2.0, and VASP is version 6.6.1, in our patched build r10. PET-MAD gives forces in two ways, as the gradient of its energy and by a quicker direct prediction, which needn't agree with it. This cell was quenched with the gradient, and the glasses in the method's own check against measurements with the direct forces. The optical permittivity is from r²SCAN in VASP.", "check_against_measurements": {"summary": "Barriers for holes were compared with 18 photoemission values from three groups, mostly of simple oxides on GaN. A change of insulator within one group's values was 0.63 eV off, against 1.03 eV for predicting no change, but among the metal oxides alone it was hardly better than predicting no change. Barriers for electrons failed the same check (1.6 eV off, no better than no change), and oxynitrides, the interface's own dipole and the other properties are unchecked.", "properties": {"barrier for holes": {"bar": "missed, with an error in a change of 0.63 eV, where 0.5 was allowed and predicting no change gives 1.03", "least_change_taken_as_resolved": "0.65 eV"}}, "failed": {"barrier for electrons": "an error in a change of 1.63 eV, against a bar of 0.50 and 1.60 for predicting no change"}}, "known_limit": "Against 12 measured cases on GaN and SiC, ten of this method's conduction edges were within about 0.8 eV, as often high as low. MgO's was about 3 eV too low, and that of an oxide of Al and Ti 1.5 eV too high. So a change in the barrier for electrons between insulators was no better than predicting none.", "caveats": ["By our own rule, a cell is partly crystallised if its cations' strongest Bragg peak is over half a perfect crystal's. Glassy ones have 0.15 to 0.4 of it, and some lie between.", "The hybrid's gaps of these glasses can miss those of real films by about 2 eV either way. Silica's is 9.9 eV against a measured 8.9 (Afanas'ev and Stesmans, 2000), and MgO's barriers on GaN are 2.3 eV for holes and 0.1 for electrons, against a measured 1.2 and 2.8 (Supardan and colleagues, 2019)."], "quench_ps": 13.8, "partly_crystallised": false, "density_g_cm3": 4.283, "optical_permittivity_zz": 3.183, "gap_ev": {"r2scan": 3.055, "hse06": 4.008, "dielectric_dependent_pbe0": 5.286, "dielectric_dependent_pbe0_with_vibrations": 5.008}, "cations": {"Si": {"anions_around": 4.0, "median_bond_angstrom": 1.638}, "Sr": {"anions_around": 5.409, "median_bond_angstrom": 2.515}}, "largest_force_left_ev_angstrom": 0.05, "structure_from_learned_potential": {"lattice_angstrom": [[12.324, 0.0, 0.0], [0.0, 12.324, 0.0], [0.0, 0.0, 12.324]], "sites_fractional": [["O", 0.3652, 0.2174, 0.1022], ["Sr", 0.6757, 0.6196, 0.7021], ["Sr", 0.6283, 0.8271, 0.8988], ["Sr", 0.0614, 0.5951, 0.428], ["Sr", 0.2343, 0.3795, 0.0743], ["Sr", 0.7897, 0.0077, 0.0059], ["O", 0.6566, 0.1065, 0.5756], ["Sr", 0.8666, 0.6859, 0.965], ["O", 0.1049, 0.8053, 0.4198], ["Sr", 0.5908, 0.9013, 0.504], ["Sr", 0.9477, 0.2414, 0.3177], ["O", 0.1162, 0.6133, 0.2327], ["O", 0.9725, 0.3225, 0.777], ["O", 0.7119, 0.4016, 0.7328], ["Sr", 0.5317, 0.6096, 0.4362], ["Sr", 0.236, 0.1863, 0.2733], ["O", 0.375, 0.0873, 0.9302], ["O", 0.0475, 0.6902, 0.8619], ["Sr", 0.6574, 0.8001, 0.2373], ["O", 0.1759, 0.1654, 0.6392], ["Sr", 0.0216, 0.8892, 0.8895], ["Sr", 0.8173, 0.0081, 0.3048], ["O", 0.8242, 0.3548, 0.1993], ["Sr", 0.4944, 0.4054, 0.1593], ["O", 0.4187, 0.9501, 0.6056], ["O", 0.8588, 0.1813, 0.6211], ["Sr", 0.4293, 0.772, 0.7066], ["O", 0.684, 0.6381, 0.9009], ["O", 0.2942, 0.0186, 0.3675], ["O", 0.7801, 0.2797, 0.9994], ["Sr", 0.952, 0.7535, 0.2261], ["Sr", 0.869, 0.404, 0.6001], ["Sr", 0.0803, 0.4917, 0.8132], ["O", 0.5701, 0.5782, 0.2346], ["O", 0.7821, 0.1834, 0.4189], ["O", 0.0236, 0.0459, 0.3074], ["O", 0.0734, 0.4665, 0.0062], ["Sr", 0.4368, 0.9298, 0.2556], ["O", 0.8584, 0.605, 0.1408], ["Sr", 0.6008, 0.182, 0.3541], ["Sr", 0.5491, 0.369, 0.6223], ["O", 0.8488, 0.6971, 0.5966], ["O", 0.2808, 0.2983, 0.4493], ["O", 0.7291, 0.5433, 0.502], ["O", 0.1967, 0.2042, 0.9651], ["Sr", 0.4859, 0.6766, 0.0754], ["Si", 0.2937, 0.1358, 0.0242], ["O", 0.8336, 0.145, 0.1582], ["Sr", 0.3365, 0.1216, 0.5412], ["Sr", 0.2888, 0.2416, 0.7878], ["Sr", 0.3076, 0.6135, 0.259], ["O", 0.3427, 0.5437, 0.0683], ["Sr", 0.5423, 0.1951, 0.9901], ["Sr", 0.1612, 0.666, 0.0368], ["O", 0.0881, 0.5264, 0.6141], ["Sr", 0.0386, 0.9722, 0.4919], ["O", 0.8315, 0.9947, 0.5116], ["O", 0.8787, 0.6444, 0.3834], ["Sr", 0.0686, 0.7285, 0.6656], ["Sr", 0.4161, 0.5258, 0.8748], ["O", 0.3181, 0.7838, 0.1559], ["O", 0.6974, 0.7432, 0.4377], ["O", 0.8269, 0.8579, 0.8831], ["O", 0.4892, 0.3473, 0.4072], ["Sr", 0.9967, 0.2796, 0.9732], ["Sr", 0.5349, 0.0566, 0.7261], ["O", 0.5278, 0.3914, 0.9651], ["O", 0.6244, 0.8262, 0.6994], ["Si", 0.7925, 0.6616, 0.4818], ["O", 0.4469, 0.2215, 0.6816], ["Sr", 0.7016, 0.4505, 0.9276], ["Si", 0.7679, 0.2573, 0.1304], ["Sr", 0.7547, 0.5204, 0.2775], ["Si", 0.3616, 0.3851, 0.3902], ["Sr", 0.1733, 0.8899, 0.2459], ["Sr", 0.36, 0.892, 0.9975], ["O", 0.3461, 0.5099, 0.4344], ["O", 0.813, 0.8774, 0.1665], ["O", 0.4915, 0.5648, 0.6588], ["Sr", 0.2965, 0.8433, 0.4875], ["Sr", 0.0183, 0.1214, 0.7352], ["O", 0.3272, 0.387, 0.2622], ["O", 0.2693, 0.4341, 0.7912], ["Sr", 0.7782, 0.223, 0.7999], ["O", 0.6388, 0.2491, 0.1649], ["O", 0.0824, 0.2672, 0.1714], ["O", 0.5413, 0.8663, 0.085], ["O", 0.9891, 0.3926, 0.4297], ["Si", 0.7823, 0.1167, 0.5344], ["Sr", 0.8181, 0.8781, 0.6834], ["O", 0.4272, 0.7407, 0.8951], ["O", 0.4536, 0.781, 0.3893], ["O", 0.2461, 0.0397, 0.1035], ["Sr", 0.293, 0.5397, 0.6227], ["O", 0.6562, 0.0816, 0.8776], ["O", 0.6121, 0.9891, 0.3262], ["Sr", 0.9976, 0.4678, 0.1802], ["Sr", 0.1214, 0.3373, 0.559], ["Sr", 0.0391, 0.0658, 0.1099], ["O", 0.9588, 0.0849, 0.9263], ["O", 0.0665, 0.8475, 0.0819], ["O", 0.0139, 0.9231, 0.6888], ["O", 0.2586, 0.7229, 0.6332]]}, "structure_after_r2scan": {"lattice_angstrom": [[12.905, 0.064, 0.133], [0.064, 12.05, 0.175], [0.133, 0.175, 12.121]], "sites_fractional": [["O", 0.3604, 0.2154, 0.1102], ["Sr", 0.6743, 0.6096, 0.6932], ["Sr", 0.6384, 0.8182, 0.9043], ["Sr", 0.0411, 0.6067, 0.4333], ["Sr", 0.2283, 0.3782, 0.0671], ["Sr", 0.7952, 0.0094, 0.0097], ["O", 0.6604, 0.1677, 0.5996], ["Sr", 0.8735, 0.6575, 0.9307], ["O", 0.1282, 0.7988, 0.4483], ["Sr", 0.5959, 0.9008, 0.504], ["Sr", 0.9456, 0.2414, 0.3207], ["O", 0.1025, 0.6281, 0.2341], ["O", 0.9856, 0.3311, 0.7623], ["O", 0.7114, 0.3988, 0.7375], ["Sr", 0.5345, 0.6046, 0.4274], ["Sr", 0.2286, 0.1909, 0.2804], ["O", 0.373, 0.0848, 0.9376], ["O", 0.056, 0.6939, 0.8554], ["Sr", 0.6418, 0.8198, 0.2419], ["O", 0.1753, 0.1536, 0.635], ["Sr", 0.0135, 0.8899, 0.8861], ["Sr", 0.8221, 0.0052, 0.3208], ["O", 0.8327, 0.3563, 0.1962], ["Sr", 0.4802, 0.4, 0.1611], ["O", 0.4335, 0.9515, 0.6029], ["O", 0.8646, 0.1783, 0.6203], ["Sr", 0.4491, 0.7674, 0.7103], ["O", 0.6957, 0.6297, 0.8857], ["O", 0.2724, 0.0152, 0.3846], ["O", 0.7961, 0.2843, 0.9941], ["Sr", 0.9337, 0.756, 0.1984], ["Sr", 0.8596, 0.3984, 0.5918], ["Sr", 0.092, 0.4961, 0.8044], ["O", 0.5689, 0.5692, 0.2264], ["O", 0.7832, 0.1895, 0.421], ["O", 0.0165, 0.0402, 0.3147], ["O", 0.0749, 0.4735, 0.0046], ["Sr", 0.4248, 0.9444, 0.2576], ["O", 0.8626, 0.6014, 0.1163], ["Sr", 0.6135, 0.195, 0.3443], ["Sr", 0.5578, 0.3528, 0.6277], ["O", 0.8444, 0.67, 0.5843], ["O", 0.2768, 0.3056, 0.4616], ["O", 0.725, 0.5283, 0.481], ["O", 0.1972, 0.1953, 0.9743], ["Sr", 0.4695, 0.6815, 0.0955], ["Si", 0.2942, 0.1314, 0.0344], ["O", 0.8254, 0.1432, 0.1653], ["Sr", 0.3427, 0.1252, 0.5435], ["Sr", 0.2855, 0.2312, 0.7901], ["Sr", 0.2832, 0.6026, 0.2616], ["O", 0.3329, 0.5456, 0.0697], ["Sr", 0.5355, 0.1841, 0.9973], ["Sr", 0.1537, 0.6684, 0.032], ["O", 0.1151, 0.539, 0.6052], ["Sr", 0.0868, 0.9889, 0.4939], ["O", 0.7783, 0.9969, 0.5298], ["O", 0.8673, 0.6453, 0.3634], ["Sr", 0.1036, 0.741, 0.6584], ["Sr", 0.4106, 0.525, 0.8775], ["O", 0.3124, 0.7829, 0.1672], ["O", 0.6949, 0.7399, 0.438], ["O", 0.8321, 0.8501, 0.8848], ["O", 0.4744, 0.3271, 0.389], ["Sr", 0.9919, 0.2889, 0.9671], ["Sr", 0.5451, 0.0557, 0.7263], ["O", 0.5148, 0.3841, 0.9645], ["O", 0.6335, 0.8296, 0.7034], ["Si", 0.7859, 0.6495, 0.4679], ["O", 0.4415, 0.2159, 0.6887], ["Sr", 0.6845, 0.443, 0.935], ["Si", 0.7742, 0.2621, 0.1273], ["Sr", 0.7489, 0.5228, 0.2546], ["Si", 0.3571, 0.3823, 0.389], ["Sr", 0.1654, 0.8731, 0.2525], ["Sr", 0.361, 0.8883, 0.9974], ["O", 0.3617, 0.5107, 0.4289], ["O", 0.7992, 0.8861, 0.174], ["O", 0.497, 0.5603, 0.655], ["Sr", 0.3167, 0.8379, 0.491], ["Sr", 0.0156, 0.1246, 0.7317], ["O", 0.3114, 0.3884, 0.2636], ["O", 0.2689, 0.429, 0.7989], ["Sr", 0.7756, 0.2173, 0.7999], ["O", 0.6477, 0.2694, 0.1531], ["O", 0.0807, 0.2694, 0.1753], ["O", 0.5273, 0.875, 0.0913], ["O", 0.9881, 0.3955, 0.4342], ["Si", 0.7723, 0.1312, 0.5444], ["Sr", 0.8267, 0.8611, 0.6748], ["O", 0.444, 0.7374, 0.9019], ["O", 0.4694, 0.7884, 0.3845], ["O", 0.2512, 0.0332, 0.1192], ["Sr", 0.3062, 0.5339, 0.6208], ["O", 0.656, 0.0837, 0.8846], ["O", 0.5997, 0.0033, 0.325], ["Sr", 0.9974, 0.4707, 0.1842], ["Sr", 0.1159, 0.3425, 0.5652], ["Sr", 0.0504, 0.0677, 0.1084], ["O", 0.9603, 0.0895, 0.9277], ["O", 0.0652, 0.8567, 0.0802], ["O", 0.0115, 0.9259, 0.6791], ["O", 0.2839, 0.7232, 0.651]]}, "run_times": ["r²SCAN and HSE06 on the channel's crystal in our DFT code (8 atoms): 8 s on 16 vCPUs (Intel Xeon).", "melt and quench of the insulator on the channel with PET-MAD, 10 runs (277 atoms): 716 to 1,211 s each on 16 vCPUs (AMD EPYC).", "r²SCAN relaxation of the stack in our DFT code, 10 runs (373 atoms): 279 to 687 s each on 16 vCPUs (AMD EPYC, Intel Xeon).", "melt, quench and vibrations of the glass with PET-MAD, on its energy's gradient, 6 runs (103 atoms): 3,104 to 3,856 s each on 4 vCPUs (AMD EPYC).", "r²SCAN relaxation of the glass in our DFT code, 6 runs (103 atoms): 113 to 494 s each on 16 vCPUs (AMD EPYC).", "levels of the glass in our DFT code, once with HSE06 and twice with dielectric-dependent PBE0, 6 runs (103 atoms): 228 to 914 s each on 16 vCPUs (AMD EPYC, Intel Xeon)."]}